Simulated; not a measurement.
{"formula": "CuMnO2", "space_group": "C2/m", "property": "the elastic constants, and the bulk, shear and Young's moduli", "method": {"name": "small strains, starting from the crystal as relaxed in vdW-DF-cx", "program": "VASP 6.6.1", "run_in": "vdW-DF-cx", "as_run": ["VASP strained the relaxed crystal, in vdW-DF-cx."], "by_quantity": ["bulk modulus: vdW-DF-cx, Hill's mean"], "in_general": "The cell is strained slightly along each independent direction, its atoms are relaxed, and the elastic constants are read from the stresses, in the ground state's own method and magnetic order. The moduli are Hill's means for a dense polycrystal at 0 K. They say how a perfect crystal gives at first, and nothing of when it yields or breaks. Our DFT code, VASP or ABINIT gives the forces and stresses, and our own scripts fit the constants to them. Outside our DFT code they also relax the atoms, and they correct VASP's stress for its cutoff."}, "notes": ["VASP strained the relaxed crystal, in vdW-DF-cx."], "caution": "Some of these results are doubtful; see the notes after them.", "values": {"bulk_modulus_in_GPa": 120, "shear_modulus_in_GPa": 40, "Young's_modulus_in_GPa": 108}, "structure": {"cell": {"a": 5.512, "b": 2.854, "c": 5.885, "beta": 103.29}, "sites": [["Cu", "2a", 0, 0, 0], ["Mn", "2d", 0, 0.5, 0.5], ["O", "4i", 0.0952, 0, 0.3196]], "relaxed_in": "vdW-DF-cx", "starting_structure": "a calculated one from the Materials Project"}, "notes_on_the_results": {"notes": ["Elastic constants in GPa (atoms relaxed under strains of about 1%, x along a and y in the plane of a and b, averaged over magnetic domains): C₁₁ = 117, C₁₂ = 56.6, C₁₃ = 88.6, C₂₂ = 233, C₂₃ = 115, C₃₃ = 374, C₄₄ = 27.5, C₅₅ = 17.2, C₆₆ = 39.1, C₁₅ = 1.3, C₂₅ = 0.9, C₃₅ = 6.6, C₄₆ = −3.1.", "A polycrystal, by Hill's mean: bulk modulus 120 GPa, shear modulus 40.1 GPa, Young's modulus 108 GPa, Poisson's ratio 0.35. The crystal is so anisotropic that the mean is only a rough guide, since Reuss's and Voigt's bounds put the bulk modulus between 101 and 138 GPa and the shear modulus between 32.4 and 47.7 GPa."]}, "run_times": {"this_calculation": ["The learned potential PET-OMat, finite-difference Hessian to precondition DFT's relaxation, 13 runs (8 atoms): 7 to 9 s each on 4 vCPUs (AMD EPYC), summing to 1.9 min.", "VASP, vdW-DF-cx relaxation in a fixed cell for the elastic constants, 13 runs (8 atoms, 624 k-points, spin-polarised): from 8.1 min to 21 min (both of those: 3 steps) on 16 vCPUs, summing to 3.2 h.", "Together these used 51 vCPU-hours."]}}